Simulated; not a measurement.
{"material": "Pm-3m LaSn₃(100) on Fm-3m GdSb(100)", "family": "joints between two conductors", "design": {"substrate": "GdSb", "film": "LaSn3", "fit": 1}, "method": "One abrupt interface between two stoichiometric slabs in vacuum, at 0 K, with the film strained to the substrate. Indices are on the axes of each space group's standard setting. Each crystal was relaxed beforehand in r²SCAN+rVV10 in VASP. The learned potential PET-MAD ranked its faces and endings, and with D3 chose the arrangement, and but for magnetic metals and some other magnets set the film's thinning and inner displacements and each slab's far face, which DFT holds as they are. r²SCAN+rVV10 in our DFT code (PAW, 480 eV, dipole correction) relaxed up to 6 Å on each side of the interface, and the same atoms of each slab alone, for up to three pairs of endings. The values are those of the pair with the highest work of separation less the cost of its two cuts, which is the potential's less what the bare slabs gain in DFT.", "check_against_measurements": {"summary": "The works were compared with published values for 30 pairs. The 6 pairs of solid elements, whose values rest on estimated surface energies, were 0.27 J/m² off (root mean square), but the 24 of a metal on a carbide, nitride or boride, mostly measured as liquid drops and then raised by 28% (the median by which the solid metals' calculated surface energies exceed their liquids' measured surface tensions), were 1.3 J/m² too high on average, and their differences hardly beat predicting none (1.15 against 1.26 J/m²). The work functions of 41 faces, nearly all of elements, were 0.31 eV off, and 0.11 eV too low on average. Works between other compounds, and the distance, are unchecked. About a fifth of the library was added after this comparison: most of its magnets, ordered alloys and semimetals, every crystal of over 24 atoms, and those with Pr, Nd or a noble gas.", "properties": {"work of separation": {"bar": "missed, with an error in a change of 1.18 J/m², against a bar of 0.45 and 1.44 for predicting no change", "least_change_taken_as_resolved": "1.45 J/m²"}, "contact potential": {"bar": "missed, with an error in a change of 0.41 eV, against a bar of 0.30 and 0.82 for predicting no change", "least_change_taken_as_resolved": "0.45 eV"}}}, "known_limit": "Where our DFT code holds a lanthanide's 4f shell in the core, it uses pslibrary's PAW files with an added f projector. That projector was set by agreement with VASP, so a repeat in VASP isn't wholly independent.", "warnings": ["The 4f electrons of Gd are held in the core, as for a trivalent atom, by pslibrary's PAW files with an added f projector that was set by agreement with VASP.", "Nothing tests how far the two crystals would react in time, or whether this interface could be grown. Other faces, endings or oxygen contents can give very different values."], "caution": "Some of these results are doubtful; see the notes after them.", "substrate": {"formula": "GdSb", "space_group": "Fm-3m", "lattice_lengths_A": [6.228, 6.228, 6.228], "face": "(100)", "cells_in_the_ending": 1, "outer_planes_before_relaxing": "GdSb, GdSb at 3.1 Å", "on_the_relaxed_bare_face": "each element's outermost atom lies at a depth of 0.0 Å for Sb and 0.2 Å for Gd", "bare_work_function_eV": 4.11}, "film": {"formula": "LaSn3", "space_group": "Pm-3m", "lattice_lengths_A": [4.781, 4.781, 4.781], "face": "(100)", "cells_in_the_ending": 1, "outer_planes_before_relaxing": "LaSn, Sn₂ at 2.4 Å", "on_the_relaxed_bare_face": "each element's outermost atom lies at a depth of 0.0 Å for Sn and 0.1 Å for La", "note": "The lattice lengths are the unstrained crystal's, and the bare levels the strained film's.", "bare_work_function_eV": 3.28}, "fit": "4 cells of LaSn₃(100) on 5 of GdSb(100), with [001] along [01-3], in 97.0 Å² and 88 atoms; the film is strained by +3.0% and +3.0% in the plane and −2.9% along its normal", "values": {"work_of_separation_J_per_m2": 1.06, "shortest_distance_across_A": 3.12, "contact_potential_eV": -0.83}, "standard_errors": {"work_of_separation_J_per_m2": 0.06, "contact_potential_eV": 0.53, "shortest_distance_across_A": 0.06}, "definitions": {"work_of_separation_J_per_m2": "The energy to part the interface into two relaxed slabs, with the film still strained.", "shortest_distance_across_A": "The shortest distance between an atom of the substrate and one of the film.", "contact_potential_eV": "The film's work function less the substrate's, on the bare faces that join.", "standard_errors": "Rough allowances for tied endings, a field in a slab, charge in r²SCAN's bands or a semimetal's gap on the k-mesh. They aren't statistical, and leave out the method's own error."}, "search": ["the learned potential PET-MAD, with D3's dispersion, relaxed 32 placings of 2 pairs of endings, and has a work of separation of 1.01 J/m² for this one", "GdSb ends, before relaxing and in one cell of its face, in GdSb, GdSb at 3.1 Å", "LaSn₃ ends, before relaxing and in one cell of its face, in LaSn, Sn₂ at 2.4 Å", "the potential has no spin, and was given Y in place of Gd"], "other_endings": ["in the same DFT with LaSn₃ ending in Sn₂, LaSn at 2.4 Å, which ranks 0.10 J/m² behind: contact potential +0.23 eV and work of separation 0.94 J/m², with a bare work function of 4.34 eV for LaSn₃ and Sn–Sb nearest across (its joined cell's furthest atom, of Sn, moved 0.33 Å)", "another pair of endings ties with the first, in this ranking or in the potential's alone, so its values could have come first"], "bonding": "shortest distance across 3.12 Å (Sn–Sb, the film's atom first); contacts within 1.17 times their covalent radii and 0.7 Å of both atoms' shortest: Sn–Sb 2.1 per nm² at 3.12 Å, La–Sb 6.2 per nm² at 3.19–3.91 Å, Sn–Gd 4.1 per nm² at 3.39–3.50 Å, La–Gd 5.2 per nm² at 3.49–4.07 Å", "structure": {"cell_A": [[4.404, 8.808, 0.0], [-8.808, 4.404, 0.0], [0.0, 0.0, 38.4]], "symbols": "Gd Sb Gd Sb Gd Sb Gd Sb Gd Sb Gd Sb Gd Sb Gd Sb Gd Sb Gd Sb Gd Sb Gd Sb Gd Sb Gd Sb Gd Sb Gd Sb Gd Sb Gd Sb Gd Sb Gd Sb Sn Sn La Sn Sn Sn La Sn Sn Sn La Sn Sn Sn La Sn Sn Sn La Sn Sn Sn La Sn Sn Sn La Sn Sn Sn La Sn Sn Sn La Sn Sn Sn La Sn Sn Sn La Sn Sn Sn La Sn", "substrate_atoms": 40, "positions_from_the_learned_potential_A": [[-2.21, 6.61, 7.49], [-4.41, 4.41, 7.24], [-4.4, 4.41, 10.39], [-2.2, 6.61, 10.47], [-2.18, 6.6, 13.56], [-4.39, 4.41, 13.5], [-4.24, 4.37, 16.51], [-2.16, 6.73, 16.84], [-2.21, 11.02, 7.49], [-4.41, 8.82, 7.24], [-4.4, 8.81, 10.39], [-2.2, 11.02, 10.47], [-2.18, 11.03, 13.57], [-4.4, 8.81, 13.4], [-4.49, 8.83, 16.28], [-2.24, 10.99, 16.85], [-6.61, 6.61, 7.49], [-0.0, 0.01, 7.24], [0.0, 0.01, 10.39], [-6.61, 6.61, 10.47], [-6.62, 6.57, 13.53], [-4.4, 13.19, 13.49], [-4.41, 13.15, 16.52], [-6.5, 6.48, 16.69], [2.2, 6.61, 7.49], [-0.0, 4.41, 7.24], [0.0, 4.41, 10.39], [2.2, 6.61, 10.47], [2.17, 6.62, 13.53], [0.01, 4.4, 13.5], [0.07, 4.33, 16.52], [2.15, 6.61, 16.68], [-2.21, 2.21, 7.49], [-0.0, 8.82, 7.24], [0.0, 8.81, 10.39], [-2.2, 2.21, 10.47], [-2.2, 2.19, 13.49], [-0.02, 8.82, 13.5], [0.02, 8.9, 16.55], [-2.11, 2.17, 16.54], [1.63, 8.76, 31.15], [2.69, 5.4, 31.16], [0.51, 6.55, 28.65], [3.82, 7.65, 29.08], [1.62, 8.75, 26.44], [2.72, 5.45, 26.44], [0.52, 6.55, 24.12], [3.82, 7.65, 24.12], [1.63, 8.71, 21.83], [-6.07, 9.8, 21.73], [0.41, 6.53, 19.65], [3.79, 7.71, 19.66], [-0.58, 4.36, 31.15], [0.49, 0.99, 31.16], [-1.69, 2.15, 28.65], [1.62, 3.25, 29.08], [-0.58, 4.35, 26.44], [0.52, 1.04, 26.44], [-1.68, 2.14, 24.12], [1.62, 3.24, 24.12], [-0.57, 4.34, 21.88], [0.49, 1.06, 21.86], [-1.74, 2.17, 19.7], [1.56, 3.35, 19.48], [-2.78, 10.96, 31.15], [-1.71, 7.6, 31.16], [-3.89, 8.75, 28.65], [-0.59, 9.85, 29.08], [-2.78, 10.95, 26.44], [-1.68, 7.65, 26.44], [-3.88, 8.75, 24.12], [-0.58, 9.85, 24.12], [-2.78, 10.98, 21.83], [-1.62, 7.64, 21.94], [-3.59, 8.69, 19.71], [-0.45, 9.82, 19.7], [-4.98, 6.56, 31.15], [-3.91, 3.2, 31.16], [-6.09, 4.35, 28.65], [-2.79, 5.45, 29.08], [-4.98, 6.55, 26.44], [-3.88, 3.24, 26.44], [-6.09, 4.35, 24.12], [-2.78, 5.45, 24.12], [-4.95, 6.54, 21.81], [-3.93, 3.27, 21.85], [-6.22, 4.41, 19.63], [-2.94, 5.3, 19.52]], "relaxed_positions_A": [[-2.21, 6.61, 7.49], [-4.41, 4.41, 7.24], [-4.4, 4.41, 10.39], [-2.2, 6.61, 10.47], [-2.19, 6.61, 13.57], [-4.39, 4.41, 13.5], [-4.27, 4.39, 16.52], [-2.17, 6.73, 16.84], [-2.21, 11.02, 7.49], [-4.41, 8.82, 7.24], [-4.4, 8.81, 10.39], [-2.2, 11.02, 10.47], [-2.2, 11.03, 13.59], [-4.42, 8.81, 13.46], [-4.53, 8.81, 16.38], [-2.26, 11.01, 16.9], [-6.61, 6.61, 7.49], [-0.0, 0.01, 7.24], [0.0, 0.01, 10.39], [-6.61, 6.61, 10.47], [-6.62, 6.57, 13.55], [-4.41, 13.19, 13.52], [-4.47, 13.12, 16.58], [-6.58, 6.45, 16.72], [2.2, 6.61, 7.49], [-0.0, 4.41, 7.24], [0.0, 4.41, 10.39], [2.2, 6.61, 10.47], [2.17, 6.62, 13.55], [-0.0, 4.4, 13.51], [0.02, 4.33, 16.54], [2.1, 6.59, 16.72], [-2.21, 2.21, 7.49], [-0.0, 8.82, 7.24], [0.0, 8.81, 10.39], [-2.2, 2.21, 10.47], [-2.2, 2.19, 13.52], [-0.02, 8.82, 13.53], [-0.01, 8.92, 16.59], [-2.15, 2.18, 16.61], [1.65, 8.79, 31.24], [2.72, 5.42, 31.24], [0.53, 6.58, 28.73], [3.84, 7.68, 29.17], [1.64, 8.78, 26.53], [2.74, 5.47, 26.53], [0.54, 6.57, 24.21], [3.84, 7.67, 24.21], [1.68, 8.68, 21.89], [-6.06, 9.83, 21.8], [0.42, 6.51, 19.66], [3.83, 7.71, 19.8], [-0.55, 4.38, 31.24], [0.51, 1.02, 31.24], [-1.67, 2.17, 28.73], [1.64, 3.27, 29.17], [-0.56, 4.37, 26.53], [0.54, 1.07, 26.53], [-1.66, 2.17, 24.21], [1.64, 3.27, 24.21], [-0.55, 4.39, 21.94], [0.59, 1.12, 21.91], [-1.7, 2.19, 19.77], [1.63, 3.37, 19.49], [-2.76, 10.99, 31.24], [-1.69, 7.63, 31.24], [-3.87, 8.78, 28.73], [-0.56, 9.88, 29.17], [-2.76, 10.98, 26.53], [-1.66, 7.67, 26.53], [-3.86, 8.78, 24.21], [-0.56, 9.88, 24.21], [-2.75, 11.0, 21.87], [-1.64, 7.64, 21.97], [-3.6, 8.68, 19.73], [-0.46, 9.82, 19.83], [-4.96, 6.59, 31.24], [-3.89, 3.22, 31.24], [-6.07, 4.37, 28.73], [-2.77, 5.47, 29.17], [-4.96, 6.57, 26.53], [-3.86, 3.27, 26.53], [-6.06, 4.37, 24.21], [-2.76, 5.47, 24.21], [-4.95, 6.55, 21.85], [-3.93, 3.27, 21.9], [-6.19, 4.46, 19.63], [-2.87, 5.33, 19.54]], "largest_force_eV_per_A": 0.027}, "notes_on_the_results": {"warnings": ["GdSb has few states at its Fermi level, which its faces, strain or doping can therefore move, and it's calculated without spin–orbit coupling."]}, "run_times": ["structure search with the learned potential PET-MAD and D3 (88 atoms): 116 s on 16 vCPUs (AMD EPYC).", "r²SCAN+rVV10 relaxation of a slab in our DFT code, 3 runs (40 to 88 atoms): 99 to 1,453 s each on 16 vCPUs (Intel Xeon).", "r²SCAN+rVV10 single point of a slab in our DFT code, 2 runs (88 atoms): 988 to 1,123 s each on 60 vCPUs (AMD EPYC, Intel Xeon).", "r²SCAN+rVV10 single point of a slab in our DFT code (40 atoms): 568 s on 16 vCPUs (Intel Xeon).", "r²SCAN+rVV10 relaxation of a slab in our DFT code, 2 runs (48 atoms): 42 to 87 s each on 16 vCPUs (Intel Xeon).", "r²SCAN+rVV10 single point of a slab in our DFT code, 2 runs (48 atoms): 143 to 309 s each on 16 vCPUs (Intel Xeon)."]}